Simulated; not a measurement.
{"formula": "C3H9F5OSiTe", "space_group": "P2_1/c", "property": "electric field gradients and quadrupole couplings", "method": {"name": "r²SCAN+rVV10", "program": "dft", "known_error": "In our tests on 74 crystals, 83 quadrupole couplings of various elements lay typically 10% from the measured ones, and within 25% four times in five, though small ones can be far off."}, "notes": ["The gradients are for atoms at rest. Vzz is the tensor's principal value of largest size. A coupling is the size of eQVzz/h, for the isotope's tabulated quadrupole moment Q (Stone, IAEA, INDC(NDS)-0833, 2021). A site's number counts its element's sites in the structure's order.", "Spin–orbit coupling is left out, which can move the gradients at and beside Te. In our tests it moved some heavy elements' by next to nothing, and Bi's in Bi₂Se₃ by over half.", "Our tests had no ²H. Where water or a CH₃, NH₃ or NH₄ group turns, a measured coupling is an average, and can be far smaller.", "The remaining notes are on the crystal's structure and ground state.", "In a crystal of molecules, the gap in r²SCAN+rVV10 was typically 35 to 45% narrower than by G₀W₀ in our tests."], "values": {"sites": {"H1": {"Vzz_1e21_V_per_m2": 2.92, "asymmetry": 0.03, "isotope": "2H", "quadrupole_coupling_size_MHz": 0.202, "highest_NQR_line_MHz": 0.152}, "H2": {"Vzz_1e21_V_per_m2": 2.88, "asymmetry": 0.03, "isotope": "2H", "quadrupole_coupling_size_MHz": 0.199, "highest_NQR_line_MHz": 0.151}, "H3": {"Vzz_1e21_V_per_m2": 2.87, "asymmetry": 0.02, "isotope": "2H", "quadrupole_coupling_size_MHz": 0.198, "highest_NQR_line_MHz": 0.15}, "H4": {"Vzz_1e21_V_per_m2": 2.83, "asymmetry": 0.02, "isotope": "2H", "quadrupole_coupling_size_MHz": 0.195, "highest_NQR_line_MHz": 0.148}, "H5": {"Vzz_1e21_V_per_m2": 2.85, "asymmetry": 0.02, "isotope": "2H", "quadrupole_coupling_size_MHz": 0.197, "highest_NQR_line_MHz": 0.149}, "H6": {"Vzz_1e21_V_per_m2": 2.85, "asymmetry": 0.03, "isotope": "2H", "quadrupole_coupling_size_MHz": 0.197, "highest_NQR_line_MHz": 0.149}, "H7": {"Vzz_1e21_V_per_m2": 2.85, "asymmetry": 0.03, "isotope": "2H", "quadrupole_coupling_size_MHz": 0.197, "highest_NQR_line_MHz": 0.149}, "H8": {"Vzz_1e21_V_per_m2": 2.87, "asymmetry": 0.03, "isotope": "2H", "quadrupole_coupling_size_MHz": 0.198, "highest_NQR_line_MHz": 0.15}, "H9": {"Vzz_1e21_V_per_m2": 2.85, "asymmetry": 0.03, "isotope": "2H", "quadrupole_coupling_size_MHz": 0.197, "highest_NQR_line_MHz": 0.149}, "Si": {"Vzz_1e21_V_per_m2": 8.98, "asymmetry": 0.03}, "C1": {"Vzz_1e21_V_per_m2": -0.95, "asymmetry": 0.2}, "C2": {"Vzz_1e21_V_per_m2": -0.87, "asymmetry": 0.21}, "C3": {"Vzz_1e21_V_per_m2": -0.99, "asymmetry": 0.15}, "O": {"Vzz_1e21_V_per_m2": 14.8, "asymmetry": 0.37, "Vzz_axis": "towards a neighbouring Te", "isotope": "17O", "quadrupole_coupling_size_MHz": 9.15, "highest_NQR_line_MHz": 2.68}, "Te": {"Vzz_1e21_V_per_m2": -11.7, "asymmetry": 0.22}, "F1": {"Vzz_1e21_V_per_m2": 19.3, "asymmetry": 0.04}, "F2": {"Vzz_1e21_V_per_m2": 19.9, "asymmetry": 0.01}, "F3": {"Vzz_1e21_V_per_m2": 19.2, "asymmetry": 0.05}, "F4": {"Vzz_1e21_V_per_m2": 18.7, "asymmetry": 0.01}, "F5": {"Vzz_1e21_V_per_m2": 19.3, "asymmetry": 0.05}}}, "structure": {"cell": {"a": 6.02, "b": 18.742, "c": 8.058, "beta": 107.11}, "sites": [["H", "4e", 0.0038, -0.0126, 0.1594], ["H", "4e", 0.0964, 0.6875, 0.123], ["H", "4e", 0.1306, 0.237, 0.3334], ["H", "4e", 0.1157, 0.7133, 0.3376], ["H", "4e", 0.1555, 0.5283, 0.2138], ["H", "4e", 0.2115, 0.5515, 0.435], ["H", "4e", 0.2025, 0.1413, -0.0337], ["H", "4e", 0.4004, 0.0747, 0.0728], ["H", "4e", 0.4474, 0.1651, 0.1394], ["Si", "4e", 0.1395, 0.1107, 0.2441], ["C", "4e", -0.0035, 0.6948, 0.2149], ["C", "4e", 0.0747, 0.5373, 0.3169], ["C", "4e", 0.3149, 0.124, 0.0925], ["O", "4e", 0.325, 0.0798, 0.4362], ["Te", "4e", 0.4685, 0.6242, 0.8785], ["F", "4e", 0.213, 0.5872, 0.9324], ["F", "4e", 0.2603, 0.6647, 0.6848], ["F", "4e", 0.2979, 0.1678, 0.6919], ["F", "4e", 0.4423, 0.7064, 1.0007], ["F", "4e", 0.4719, 0.5461, 0.7389]], "relaxed_in": "r²SCAN+rVV10", "starting_structure": "a measured one from the Crystallography Open Database"}, "ground_state": {"method": "r²SCAN+rVV10", "program": "dft", "energy_above_hull_meV_per_atom": 339, "magnetic_order": "none"}, "notes_on_the_results": {"notes": ["By Löwdin's projections, O's p orbital along the axis of Vzz holds 1.45 electrons, and the two across it 1.82 each on average. These counts move charge from anions to cations, so they compare only between sites with like neighbours, and to about 0.03 electron. In our tests such counts followed large changes of a gradient, but not always those of about 10%.", "The remaining notes are on the crystal's structure and ground state.", "Its volume ends 7% smaller than in the measured structure from which it began. The calculation leaves out thermal and zero-point expansion."]}, "run_times": {"this_property": ["r²SCAN+rVV10 single point with electric field gradients (80 atoms, 60 k-points): 37 s on 16 vCPUs (Intel Xeon).", "r²SCAN+rVV10 single point (80 atoms, 60 k-points): 1.7 min on 16 vCPUs (Intel Xeon).", "Together these used 37 vCPU-minutes."]}}